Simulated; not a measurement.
{"formula": "Fr3Co2Br8", "space_group": "R-3m", "property": "magnetocrystalline anisotropy and orbital moments", "method": {"name": "r²SCAN with spin–orbit coupling, by second variation with a local stand-in for r²SCAN's exchange–correlation kernel in the spins' response", "program": "dft", "known_error": "On 20 ferromagnetic metals in our tests, given their measured structures and orders, it had the measured easy direction for 15 and the anisotropy constant within a factor of two for 10, but another order can reverse its sign."}, "notes": ["These values belong to the calculated collinear order, which may well not be the real one, and another order would have others.", "The finest k-mesh has 864 points, with 257 empty bands and a smearing of 0.1 eV.", "An element's sites are numbered as they come in the structure.", "The remaining notes are on the crystal's structure and ground state.", "Nearly all the compounds of Fr from which the hull is built are copies of like elements' compounds, so a missing competing phase is likelier than usual.", "r²SCAN+U+rVV10 can choose the wrong magnetic order, or give one to a crystal that really has none."], "caution": "The crystal's structure or ground state is in some doubt; see the notes after the results.", "structure": {"cell": {"a": 7.426, "c": 30.248}, "sites": [["Fr", "3a", 0, 0, 0], ["Fr", "6c", 0, 0, 0.2083], ["Co", "6c", 0, 0, 0.4064], ["Br", "6c", 0, 0, 0.3279], ["Br", "18h", 0.1623, 0.8377, 0.1035]], "relaxed_in": "r²SCAN+U+rVV10 (U = 2.3 eV on Co)", "starting_structure": "a guess, made by putting other elements into another crystal's structure, with its cell estimated from like compounds, by learned potentials and a fit to DFT's volumes"}, "values": {"anisotropy_constant_MJ_per_m3": null}, "ground_state": {"method": "r²SCAN+U+rVV10", "program": "dft", "energy_above_hull_meV_per_atom": 66, "magnetic_order": "ferromagnetic", "kind_of_order_is_decided_in_this_method": false}, "notes_on_the_results": {"notes": ["None of the figures below is given as a value, since it is an oxide or a halide that comes out as a metal, which is often false and then spoils the anisotropy.", "Spin–orbit coupling is added to the collinear state by second variation. In r²SCAN the spin moments within atomic spheres are Co 2.65, Br1 0.11, Br2 0.12 μB. This calculation leaves out the U, so its moments and gap differ from the ground state's. The net spin moment gives μ₀M = 0.17 T.", "The easy axis comes out as c. Spins at right angles to it, along a, cost 0.195 meV per magnetic atom more, so K = 0.130 MJ/m³, to within about 0.091 from the k-points and their smearing.", "Orbital moments within atomic spheres, in second variation, with the spins along c and then along a, and positive where parallel to the atom's spin: Co 0.111 and 0.104; Br1 0.010 and 0.007; Br2 0.009 and 0.009 μB.", "The remaining notes are on the crystal's structure and ground state.", "The magnetic order is undecided, since the lowest states are too close to rank with confidence.", "The crystal comes out as a metal with its U, which suits insulators: a U favours moments, and an order of charges or orbitals that would open a gap can be missed."]}, "run_times": {"this_property": ["r²SCAN single point with force-theorem magnetic anisotropy, 2 runs (13 atoms, 108 k-points, spin-polarised): 32 s and 4.0 min (864-point k-mesh for the non-self-consistent bands) on 16 vCPUs (AMD EPYC).", "pymatgen, Ewald sums of magnetic dipoles: 1 s on 4 vCPUs (AMD EPYC).", "Together these used 72 vCPU-minutes."]}}